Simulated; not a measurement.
{"title": "Diffusion of Be through TiN, by Ti vacancies", "series": ["Be in conducting nitrides, on a metal's site", "Guests in TiN, on the Ti site"], "method": "Plane-wave PAW DFT in our DFT code, in a neutral periodic cell of the ideal crystal, of fixed size, at 0 K, with no zero-point energy or spin–orbit coupling. The learned potential PET-OMat-S 1.0 proposed starting structures, and gives none of the values. r²SCAN relaxed them with quicker settings: a 2×2×2 k-mesh, a smearing of 0.2 eV, coarser grids, larger cores for a host's late metals, and plane waves that fade out around 390 eV. r²SCAN's energies are single points at those structures, on a 6×6×6 mesh (interpolated from a coarser one) with that cutoff at 510 eV and a search for lower electronic and magnetic states, and are extrapolated from a smearing of 0.1 eV to none. PBEsol, RPBE and optB86b-vdW gave single points on the coarse mesh, with spin only where r²SCAN has moments and with those structures stretched to each one's own lattice, and take r²SCAN's correction for the mesh.", "search": "The potential found 5 forms and tried 51 paths between them. r²SCAN then made 6 relaxations, screened the saddles that could matter by single points, and made 2 climbing-image elastic bands, from bent starts. No saddle's vibrations were calculated. The search allows one vacancy, within 5.4 Å of the guest, and at most one host atom on a wrong site, so it leaves out clusters of vacancies. This is diffusion through the perfect lattice, while in a real film grain boundaries are often much faster.", "definitions": "The migration barrier is the highest saddle of the lowest path found on which the guest can travel without end, over the defect's lowest form. The pair has to travel as a whole, so the vacancy must also get round the guest, or leave it and come back. A binding energy is positive where the two attract. The activation energies are the highest saddle over the lone guest on its site, with and without the cost of making the vacancy, and hold at low temperature while few guests are paired. But where a vacancy costs less than the binding energy, most guests on these sites are paired in equilibrium, so the one with equilibrium vacancies counts from the pair, and equals the migration barrier. Clusters aren't allowed for. A guest that prefers another sort of site has to pay that difference too. A removed host atom goes to a reservoir at either of two limits. Each is where the host meets that pure element (hexagonal close-packed Ti; N₂ gas) or, if that comes first, where the other element's vacancies cost nothing. Each method has its own limits, which are named as in r²SCAN. These are outer bounds, which ignore antisites, the host's other compounds and any that the guest would form. A relaxation volume is by how much the defect would swell a free crystal, and directions are on the conventional cell's three axes.", "known_errors": "Against measurements, the main method's activation energies with equilibrium vacancies, taken at a pure element's chemical potential or midway between the two and not at these records' narrower limits, were 51% off on average (2.25 eV, and at worst 101% too high, for Mo in MoSi₂) for 10 cases in TiC, ZrC, NbC, NiAl, MoSi₂, TiSi₂, CoSi₂ and TiN, and 9 were too high. That misses our mark for the values. The other functionals erred alike. The cell's size and the search's limits explain a part. The rest, which wasn't tested, is probably that real samples are off stoichiometry, and diffuse by clusters of defects or along boundaries. So diffusion in a real film may be many decades faster. The barrier wasn't checked apart from the other terms. In tests, a final mesh 1.6 times as dense moved 9 barriers by 0.01 eV on average (0.4% of their size, and 0.03 eV at most), and 21 vacancies' formation energies by 0.03 eV on average (1.4% of their size, and 0.13 eV at most). Cells of twice the size moved 14 barriers by 0.09 eV on average (3.0% of their size, and 0.39 eV at most), and 12 vacancies' formation energies by 0.07 eV on average (2.3% of their size, and 0.29 eV at most). VASP in our DFT code's place moved 7 barriers by 0.01 eV on average (0.3% of their size, and 0.02 eV at most), and 4 vacancies' formation energies by 0.01 eV on average (0.3% of their size, and 0.02 eV at most). The search can miss a lower path or form. Of 53 routes that a test searched again, twice as hard and with other potentials, 4 ended with a saddle or a resting form over 0.1 eV lower, and 2 with one that much higher, by up to 23% of the barrier. Binding energies are less sure in proportion. The denser mesh moved 7 of them by 0.03 eV on average (9% of their size, and 0.06 eV at most), and the larger cells moved 10 by 0.04 eV (10%, and 0.14 eV at most).", "host": {"name": "TiN", "structure": "rock salt", "space_group": "Fm-3m (225)", "r²SCAN lattice constants, Å": [4.232, 4.232, 4.232], "r²SCAN bulk modulus, GPa": 296, "supercell": "128 sites, at least 11.97 Å from their images", "formation energy, eV per atom": {"r²SCAN": -1.95, "PBEsol": -1.93, "RPBE": -1.52, "optB86b-vdW": -1.94}, "r²SCAN mean Bader charges, e": {"Ti": 1.83, "N": -1.83}, "r²SCAN chemical potentials, in eV from the pure elements'": {"Ti-rich (where N vacancies cost nothing)": {"Ti": -0.89, "N": -3.01}, "N-rich (where Ti vacancies cost nothing)": {"Ti": -3.11, "N": -0.8}}}, "values": {"migration barrier, eV": {"r²SCAN": 3.08, "PBEsol": 3.16, "RPBE": 2.75, "optB86b-vdW": 3.06}, "vacancy's formation energy, eV": {"against pure Ti": {"r²SCAN": 3.11, "PBEsol": 3.63, "RPBE": 2.75, "optB86b-vdW": 3.46}, "Ti-rich (where N vacancies cost nothing)": {"r²SCAN": 2.22, "PBEsol": 2.54, "RPBE": 1.76, "optB86b-vdW": 2.52}, "N-rich (where Ti vacancies cost nothing)": {"r²SCAN": 0.0, "PBEsol": 0.0, "RPBE": 0.0, "optB86b-vdW": 0.0}}, "activation energy with equilibrium vacancies, eV": {"Ti-rich (where N vacancies cost nothing)": {"r²SCAN": 5.16, "PBEsol": 5.6, "RPBE": 4.41, "optB86b-vdW": 5.47}, "N-rich (where Ti vacancies cost nothing)": {"r²SCAN": 3.08, "PBEsol": 3.16, "RPBE": 2.75, "optB86b-vdW": 3.06}}, "binding energy of the lowest pair, eV": {"r²SCAN": 0.13, "PBEsol": 0.09, "RPBE": 0.1, "optB86b-vdW": 0.1}, "activation energy at a fixed concentration of vacancies, eV": {"r²SCAN": 2.95, "PBEsol": 3.07, "RPBE": 2.65, "optB86b-vdW": 2.96}, "r²SCAN binding energy of a pair 5.18 Å apart, partly with the quicker settings, eV": -0.02, "the path's highest hop that moves the guest": {"in which": "an atom of Ti moves 2.85 Å and the guest moves 1.14 Å", "its top over the lowest pair, eV": {"r²SCAN": 3.08, "PBEsol": 3.16, "RPBE": 2.75, "optB86b-vdW": 3.06}}, "directions": "That barrier is for travel in all three dimensions.", "agreement": "r²SCAN, PBEsol, RPBE and optB86b-vdW put the migration barrier from 2.75 to 3.16 eV, a spread of 13% of r²SCAN's value."}, "rates": {"about": "Each is log₁₀ of a rate in s⁻¹, as ν exp(−E/kT) with that functional's energy. ν is 6 THz, the frequency in a sine-shaped well of the limiting hop's r²SCAN height, length and mass. That leaves out the entropy and the number of equivalent hops, which can add two or more decades, and an error of 0.1 eV is 0.75 decades at 400 °C.", "one pair's passages over the highest saddle": {"100 °C": {"r²SCAN": -28.8, "PBEsol": -29.8, "RPBE": -24.4, "optB86b-vdW": -28.5}, "400 °C": {"r²SCAN": -10.3, "PBEsol": -10.8, "RPBE": -7.8, "optB86b-vdW": -10.1}, "800 °C": {"r²SCAN": -1.7, "PBEsol": -2.0, "RPBE": -0.1, "optB86b-vdW": -1.6}}}, "the lowest form, in r²SCAN": {"form": "The guest is on a site of Ti, 0.53 Å from its centre. Empty site: Ti (4.0 Å from the guest).", "guest's nearest atoms' distances, Å": {"N": [1.72, 1.76, 1.76]}, "guest's Bader charge, e": 1.74, "guest's Bader volume, Å³": 1.7, "guest's moment, μB": 0.0, "relaxation volume, Å³": -5.7, "atoms around the guest (x y z from it, Å)": "N 1.66 0.31 0.31; N -0.25 -1.72 0.30; N -0.25 0.31 -1.72; N -2.38 0.33 0.33; N -0.26 0.33 2.49; N -0.26 2.49 0.33; Ti -0.26 -1.81 -1.82; Ti 1.92 -1.75 0.33; Ti 1.92 0.33 -1.75; Ti -2.37 -1.74 0.33; Ti -2.37 0.33 -1.74; Ti -0.27 -1.74 2.44; Ti -0.27 2.44 -1.74; Ti 1.86 0.33 2.38; Ti 1.86 2.38 0.33; N 1.87 -1.79 -1.80; Ti -2.33 0.34 2.40; Ti -2.33 2.40 0.33; Ti -0.26 2.40 2.40; N -2.38 -1.79 -1.79"}, "the highest saddle, in r²SCAN": {"on a hop in which": "an atom of Ti moves 2.85 Å and the guest moves 1.14 Å", "guest's nearest atoms' distances, Å": {"N": [1.71, 1.72, 1.78]}, "guest's Bader charge, e": 1.72, "guest's Bader volume, Å³": 1.7, "guest's moment, μB": 0.0, "relaxation volume, Å³": -0.4, "atoms around the guest (x y z from it, Å)": "N -0.29 -1.64 0.38; N -0.29 0.40 -1.65; N 1.70 0.40 0.37; N -2.32 0.47 0.51; Ti -0.31 -1.75 -1.77; Ti 1.84 -1.73 0.41; Ti 1.83 0.43 -1.74; N -0.36 0.38 2.55; N -0.14 2.70 0.20; Ti -1.05 1.93 1.60; Ti -2.40 0.50 -1.59; Ti -2.41 -1.67 0.42; N 1.81 -1.71 -1.73; Ti -0.31 -1.70 2.54; Ti 1.76 0.47 2.49; Ti -0.35 2.56 -1.75; Ti 1.83 2.54 0.41; N -2.42 -1.67 -1.70"}, "path": {"about": "Energies here are r²SCAN's with the quicker settings, over form A, which is the lowest with the final ones. These hops can be repeated without end, and each round advances the guest by 1.5 Å along [1 0 1] on average.", "forms": {"A": {"energy, eV": 0.0, "form": "The guest is on a site of Ti, 0.53 Å from its centre. Empty site: Ti (4.0 Å from the guest)."}, "B": {"energy, eV": 0.06, "form": "The guest lies off the sites, 0.81 Å from the nearest. Empty sites: Ti (0.8 Å from the guest), Ti (2.2 Å from the guest)."}}, "hops": [{"from": "B", "to": "B", "in which": "an atom of Ti moves 2.85 Å and the guest moves 1.14 Å", "top, eV": 3.08}, {"from": "B", "to": "B", "in which": "the guest moves 1.54 Å", "top, eV": 0.26}]}, "run_times": ["r²SCAN relaxation of the perfect supercell, in our DFT code (128 atoms): 56 s on 16 vCPUs (AMD EPYC).", "r²SCAN single points at the full cutoff, on the fine mesh with a search for lower electronic states, and on the coarse mesh, in our DFT code, 2 runs (127 to 128 atoms): 344 to 407 s each on 32 vCPUs (AMD EPYC).", "single points in PBEsol, RPBE, optB86b-vdW, in our DFT code, 2 runs (127 to 128 atoms): 116 to 128 s each on 8 vCPUs (AMD EPYC).", "relaxations of a reference crystal or molecule in each functional, in our DFT code, 8 runs (2 atoms): 6 to 13 s each on 8 vCPUs (AMD EPYC).", "a search for forms and paths with the learned potential PET-OMat-S 1.0, which only proposes structures (127 atoms): 463 s on 8 vCPUs (Intel Xeon).", "a stretch of the search for the lowest path, which is many r²SCAN relaxations and elastic bands, in our DFT code (127 atoms): 69 s on one H100.", "r²SCAN single points at the full cutoff, on the fine mesh with a search for lower electronic states, and on the coarse mesh, in our DFT code, 4 runs (127 to 128 atoms): 33 to 46 s each on one H100.", "single points in PBEsol, RPBE, optB86b-vdW, in our DFT code, 2 runs (127 to 128 atoms): 16 to 24 s each on one H100.", "a search for single sites' forms with the learned potential PET-OMat-S 1.0, which only proposes structures, 2 runs (127 to 128 atoms): 159 to 436 s each on 4 vCPUs (AMD EPYC).", "r²SCAN relaxations of one site, in our DFT code, 2 runs (127 to 128 atoms): 64 to 221 s each on 8 vCPUs (AMD EPYC, AMD EPYC 9755)."]}